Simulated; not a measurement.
{"formula": "Y5Ge2O12", "space_group": "C2/m", "property": "shifts of the vibrations at Γ with pressure", "method": {"name": "harmonic modes at Γ, from force constants by displacements in r²SCAN, in cells with 2% less and more volume, with the shape and atoms relaxed, in the same magnetic order", "program": "The DFT code, with our own scripts for the modes and their slopes", "known_error": "In our only test on a metal, Sb, the slope was nearly twice the measured one, while in 14 insulators without moments, half of 62 measured slopes, all under 10 cm⁻¹ per GPa, were met within 0.4."}, "notes": ["A Grüneisen parameter is −d ln ν/d ln V, and a slope is that times the frequency over the bulk modulus, both at zero pressure and 0 K.", "In our tests, two codes' Grüneisen parameters differed by up to 0.15 for lines above 170 cm⁻¹, and mostly by up to 0.4 for those from 90 to 150, and none under 90 was compared. For a line near 90 cm⁻¹ that pressure softens fast, they were −5.9 and −4.4.", "In our tests on 20 non-magnetic metals in r²SCAN, 1.5 times the k-points along each axis changed the highest line's Grüneisen parameter by 3% or less in 18, and by 10 and 14% in the other two.", "The cell's angles change too, so the axes' changes needn't add up to the volume's.", "The k-points can move a metal's low modes far: in our tests a denser mesh raised one by half in one metal, and made a large imaginary one real in another.", "The remaining notes are on the crystal's structure and ground state.", "r²SCAN can give a metal moments that are too large, or that the real one lacks, and can choose the wrong order."], "caution": "Some of these results are doubtful; see the notes after them.", "values": {"highest_mode_slope_cm-1_per_GPa": 5.1, "highest_mode_gruneisen_parameter": 1.25, "least_gruneisen_parameter_of_modes_from_50_cm-1": 0.4, "modes": [{"frequency_cm-1": 95, "symmetry": "Bu", "allowed_in": "infrared", "gruneisen_parameter": 9.6, "slope_cm-1_per_GPa": 5.5, "kinetic_energy_and_motion": "Y 65%, Ge 30%"}, {"frequency_cm-1": 123, "symmetry": "Au", "allowed_in": "infrared", "gruneisen_parameter": 0.4, "slope_cm-1_per_GPa": 0.3, "kinetic_energy_and_motion": "Ge 42%, Y 40%, O 18%"}, {"frequency_cm-1": 130, "symmetry": "Bu", "allowed_in": "infrared", "gruneisen_parameter": 0.7, "slope_cm-1_per_GPa": 0.6, "kinetic_energy_and_motion": "Y 79%"}, {"frequency_cm-1": 146, "symmetry": "Ag", "allowed_in": "Raman", "gruneisen_parameter": 1.0, "slope_cm-1_per_GPa": 0.9, "kinetic_energy_and_motion": "Y 96%"}, {"frequency_cm-1": 153, "symmetry": "Bg", "allowed_in": "Raman", "gruneisen_parameter": 0.7, "slope_cm-1_per_GPa": 0.7, "kinetic_energy_and_motion": "Y 61%, Ge 27%"}, {"frequency_cm-1": 164, "symmetry": "Au", "allowed_in": "infrared", "gruneisen_parameter": 1.0, "slope_cm-1_per_GPa": 1.0, "kinetic_energy_and_motion": "Y 90%"}, {"frequency_cm-1": 165, "symmetry": "Bu", "allowed_in": "infrared", "gruneisen_parameter": 1.0, "slope_cm-1_per_GPa": 1.0, "kinetic_energy_and_motion": "Y 73%, Ge 20%"}, {"frequency_cm-1": 177, "symmetry": "Bg", "allowed_in": "Raman", "gruneisen_parameter": 1.05, "slope_cm-1_per_GPa": 1.1, "kinetic_energy_and_motion": "Ge 66%, O 20%"}, {"frequency_cm-1": 180, "symmetry": "Au", "allowed_in": "infrared", "gruneisen_parameter": 1.27, "slope_cm-1_per_GPa": 1.4, "kinetic_energy_and_motion": "Y 86%"}, {"frequency_cm-1": 182, "symmetry": "Ag", "allowed_in": "Raman", "gruneisen_parameter": 1.07, "slope_cm-1_per_GPa": 1.2, "kinetic_energy_and_motion": "Y 95%"}, {"frequency_cm-1": 185, "symmetry": "Bu", "allowed_in": "infrared", "gruneisen_parameter": 1.12, "slope_cm-1_per_GPa": 1.2, "kinetic_energy_and_motion": "Y 77%"}, {"frequency_cm-1": 191, "symmetry": "Ag", "allowed_in": "Raman", "gruneisen_parameter": 1.82, "slope_cm-1_per_GPa": 2.1, "kinetic_energy_and_motion": "Y 97%"}, {"frequency_cm-1": 201, "symmetry": "Bg", "allowed_in": "Raman", "gruneisen_parameter": 1.4, "slope_cm-1_per_GPa": 1.7, "kinetic_energy_and_motion": "Ge 66%, Y 25%"}, {"frequency_cm-1": 209, "symmetry": "Bu", "allowed_in": "infrared", "gruneisen_parameter": 1.38, "slope_cm-1_per_GPa": 1.7, "kinetic_energy_and_motion": "Y 80%"}, {"frequency_cm-1": 210, "symmetry": "Ag", "allowed_in": "Raman", "gruneisen_parameter": 1.54, "slope_cm-1_per_GPa": 1.9, "kinetic_energy_and_motion": "Y 89%"}, {"frequency_cm-1": 237, "symmetry": "Bu", "allowed_in": "infrared", "gruneisen_parameter": 1.98, "slope_cm-1_per_GPa": 2.8, "kinetic_energy_and_motion": "Y 66%, Ge 20%"}, {"frequency_cm-1": 245, "symmetry": "Bg", "allowed_in": "Raman", "gruneisen_parameter": 1.92, "slope_cm-1_per_GPa": 2.8, "kinetic_energy_and_motion": "Y 88%"}, {"frequency_cm-1": 252, "symmetry": "Ag", "allowed_in": "Raman", "gruneisen_parameter": 0.93, "slope_cm-1_per_GPa": 1.4, "kinetic_energy_and_motion": "O 95%"}, {"frequency_cm-1": 276, "symmetry": "Bu", "allowed_in": "infrared", "gruneisen_parameter": 1.09, "slope_cm-1_per_GPa": 1.8, "kinetic_energy_and_motion": "O 78%, Ge 16%"}, {"frequency_cm-1": 290, "symmetry": "Bg", "allowed_in": "Raman", "gruneisen_parameter": 2.43, "slope_cm-1_per_GPa": 4.2, "kinetic_energy_and_motion": "O 94%"}, {"frequency_cm-1": 306, "symmetry": "Au", "allowed_in": "infrared", "gruneisen_parameter": 2.14, "slope_cm-1_per_GPa": 3.9, "kinetic_energy_and_motion": "O 99%"}, {"frequency_cm-1": 313, "symmetry": "Au", "allowed_in": "infrared", "gruneisen_parameter": 2.18, "slope_cm-1_per_GPa": 4.1, "kinetic_energy_and_motion": "O 100%"}, {"frequency_cm-1": 315, "symmetry": "Bu", "allowed_in": "infrared", "gruneisen_parameter": 2.39, "slope_cm-1_per_GPa": 4.5, "kinetic_energy_and_motion": "O 81%, Y 16%"}, {"frequency_cm-1": 319, "symmetry": "Bg", "allowed_in": "Raman", "gruneisen_parameter": 2.07, "slope_cm-1_per_GPa": 4.0, "kinetic_energy_and_motion": "O 92%"}, {"frequency_cm-1": 328, "symmetry": "Bu", "allowed_in": "infrared", "gruneisen_parameter": 2.16, "slope_cm-1_per_GPa": 4.3, "kinetic_energy_and_motion": "O 82%, Y 16%"}, {"frequency_cm-1": 330, "symmetry": "Au", "allowed_in": "infrared", "gruneisen_parameter": 1.78, "slope_cm-1_per_GPa": 3.5, "kinetic_energy_and_motion": "O 86%"}, {"frequency_cm-1": 337, "symmetry": "Au", "allowed_in": "infrared", "gruneisen_parameter": 2.16, "slope_cm-1_per_GPa": 4.4, "kinetic_energy_and_motion": "O 78%"}, {"frequency_cm-1": 349, "symmetry": "Ag", "allowed_in": "Raman", "gruneisen_parameter": 1.17, "slope_cm-1_per_GPa": 2.5, "kinetic_energy_and_motion": "Ge 70%, O 20%"}, {"frequency_cm-1": 350, "symmetry": "Au", "allowed_in": "infrared", "gruneisen_parameter": 2.44, "slope_cm-1_per_GPa": 5.1, "kinetic_energy_and_motion": "O 95%"}, {"frequency_cm-1": 352, "symmetry": "Bg", "allowed_in": "Raman", "gruneisen_parameter": 1.45, "slope_cm-1_per_GPa": 3.1, "kinetic_energy_and_motion": "O 82%"}, {"frequency_cm-1": 360, "symmetry": "Bg", "allowed_in": "Raman", "gruneisen_parameter": 1.59, "slope_cm-1_per_GPa": 3.4, "kinetic_energy_and_motion": "O 98%"}, {"frequency_cm-1": 364, "symmetry": "Ag", "allowed_in": "Raman", "gruneisen_parameter": 1.61, "slope_cm-1_per_GPa": 3.5, "kinetic_energy_and_motion": "O 90%"}, {"frequency_cm-1": 374, "symmetry": "Ag", "allowed_in": "Raman", "gruneisen_parameter": 1.32, "slope_cm-1_per_GPa": 3.0, "kinetic_energy_and_motion": "O 95%"}, {"frequency_cm-1": 387, "symmetry": "Bg", "allowed_in": "Raman", "gruneisen_parameter": 1.46, "slope_cm-1_per_GPa": 3.4, "kinetic_energy_and_motion": "O 97%"}, {"frequency_cm-1": 410, "symmetry": "Bu", "allowed_in": "infrared", "gruneisen_parameter": 1.52, "slope_cm-1_per_GPa": 3.8, "kinetic_energy_and_motion": "O 87%"}, {"frequency_cm-1": 418, "symmetry": "Bg", "allowed_in": "Raman", "gruneisen_parameter": 1.73, "slope_cm-1_per_GPa": 4.3, "kinetic_energy_and_motion": "O 99%"}, {"frequency_cm-1": 423, "symmetry": "Au", "allowed_in": "infrared", "gruneisen_parameter": 1.34, "slope_cm-1_per_GPa": 3.4, "kinetic_energy_and_motion": "O 96%; stretches Ge–O"}, {"frequency_cm-1": 425, "symmetry": "Bu", "allowed_in": "infrared", "gruneisen_parameter": 1.42, "slope_cm-1_per_GPa": 3.6, "kinetic_energy_and_motion": "O 95%; stretches Ge–O"}, {"frequency_cm-1": 431, "symmetry": "Ag", "allowed_in": "Raman", "gruneisen_parameter": 1.46, "slope_cm-1_per_GPa": 3.8, "kinetic_energy_and_motion": "O 92%"}, {"frequency_cm-1": 457, "symmetry": "Ag", "allowed_in": "Raman", "gruneisen_parameter": 1.07, "slope_cm-1_per_GPa": 3.0, "kinetic_energy_and_motion": "O 98%"}, {"frequency_cm-1": 465, "symmetry": "Bu", "allowed_in": "infrared", "gruneisen_parameter": 1.41, "slope_cm-1_per_GPa": 4.0, "kinetic_energy_and_motion": "O 98%"}, {"frequency_cm-1": 478, "symmetry": "Au", "allowed_in": "infrared", "gruneisen_parameter": 1.59, "slope_cm-1_per_GPa": 4.6, "kinetic_energy_and_motion": "O 94%; stretches Ge–O"}, {"frequency_cm-1": 492, "symmetry": "Bu", "allowed_in": "infrared", "gruneisen_parameter": 1.33, "slope_cm-1_per_GPa": 3.9, "kinetic_energy_and_motion": "O 96%"}, {"frequency_cm-1": 506, "symmetry": "Bu", "allowed_in": "infrared", "gruneisen_parameter": 1.73, "slope_cm-1_per_GPa": 5.2, "kinetic_energy_and_motion": "O 86%; stretches Ge–O"}, {"frequency_cm-1": 507, "symmetry": "Ag", "allowed_in": "Raman", "gruneisen_parameter": 1.24, "slope_cm-1_per_GPa": 3.8, "kinetic_energy_and_motion": "O 99%"}, {"frequency_cm-1": 536, "symmetry": "Bg", "allowed_in": "Raman", "gruneisen_parameter": 1.31, "slope_cm-1_per_GPa": 4.2, "kinetic_energy_and_motion": "O 99%; stretches Ge–O"}, {"frequency_cm-1": 547, "symmetry": "Ag", "allowed_in": "Raman", "gruneisen_parameter": 0.96, "slope_cm-1_per_GPa": 3.1, "kinetic_energy_and_motion": "O 99%"}, {"frequency_cm-1": 553, "symmetry": "Ag", "allowed_in": "Raman", "gruneisen_parameter": 1.03, "slope_cm-1_per_GPa": 3.4, "kinetic_energy_and_motion": "O 99%"}, {"frequency_cm-1": 563, "symmetry": "Bu", "allowed_in": "infrared", "gruneisen_parameter": 1.05, "slope_cm-1_per_GPa": 3.5, "kinetic_energy_and_motion": "O 96%"}, {"frequency_cm-1": 613, "symmetry": "Bg", "allowed_in": "Raman", "gruneisen_parameter": 1.24, "slope_cm-1_per_GPa": 4.6, "kinetic_energy_and_motion": "O 91%; stretches Ge–O"}, {"frequency_cm-1": 628, "symmetry": "Au", "allowed_in": "infrared", "gruneisen_parameter": 1.11, "slope_cm-1_per_GPa": 4.2, "kinetic_energy_and_motion": "O 100%; stretches Ge–O"}, {"frequency_cm-1": 640, "symmetry": "Ag", "allowed_in": "Raman", "gruneisen_parameter": 1.28, "slope_cm-1_per_GPa": 4.9, "kinetic_energy_and_motion": "O 99%; stretches Ge–O"}, {"frequency_cm-1": 651, "symmetry": "Bu", "allowed_in": "infrared", "gruneisen_parameter": 1.1, "slope_cm-1_per_GPa": 4.3, "kinetic_energy_and_motion": "O 96%; stretches Ge–O"}, {"frequency_cm-1": 681, "symmetry": "Ag", "allowed_in": "Raman", "gruneisen_parameter": 1.25, "slope_cm-1_per_GPa": 5.1, "kinetic_energy_and_motion": "O 99%; stretches Ge–O"}], "bulk_modulus_GPa": 166, "percent_change_of_axes_for_1_percent_of_volume": {"a": 0.26, "b": 0.32, "c": 0.43}}, "structure": {"cell": {"a": 12.229, "b": 5.726, "c": 7.209, "beta": 107.13}, "sites": [["Y", "2a", 0, 0, 0], ["Y", "4i", 0.3059, 0, 0.1427], ["Y", "4i", 0.3061, 0, 0.6637], ["Ge", "4h", 0, 0.2453, 0.5], ["O", "4i", 0, 0, 0.6775], ["O", "4i", 0.4995, 0, 0.6786], ["O", "8j", 0.1531, 0.2495, 0.0757], ["O", "8j", 0.1591, 0.2595, 0.5802]], "relaxed_in": "r²SCAN", "starting_structure": "a calculated one from the Alexandria database"}, "ground_state": {"method": "r²SCAN", "program": "dft", "energy_above_hull_meV_per_atom": 36, "magnetic_order": "ferromagnetic"}, "notes_on_the_results": {"notes": ["In frozen waves, with the same functional and other k-points, the mode nearest to the one at 95 cm⁻¹ lies at 113, so that frequency is doubtful.", "If it's really a metal, free electrons largely hide the infrared lines.", "A separate calculation of its harmonic spectrum, by frozen waves, found no imaginary mode at its own wavevectors.", "The remaining notes are on the crystal's structure and ground state.", "The crystal's carriers and moments are those of holes in its anions' p bands. A functional without exact exchange spreads such holes too far, and so can a hybrid on the same symmetric structure. A real crystal would probably trap them, on single anions or in bonds between two, and not be a magnetic metal."]}, "run_times": {"this_property": ["r²SCAN relaxation in a fixed cell, 7 runs (19 atoms, 450 k-points, spin-polarised): from 53 s (2 steps) to 86 s (4 steps) on 16 vCPUs (AMD EPYC), summing to 8.2 min.", "r²SCAN finite-difference Γ-point phonons with their ground state, 3 runs (19 atoms, 450 k-points, spin-polarised): 63 to 67 min each on 16 vCPUs (AMD EPYC), summing to 3.2 h.", "Together these used 54 vCPU-hours."]}}